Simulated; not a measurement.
{"formula": "Ni5Pt", "space_group": "P4/mmm", "property": "magnetocrystalline anisotropy and orbital moments", "method": {"name": "r²SCAN with spin–orbit coupling, in the projected form, by second variation, summed by tetrahedra", "program": "dft", "known_error": "On 20 ferromagnetic metals in our tests, given their measured structures and orders, it had the measured easy direction for 16 and the anisotropy constant within a factor of two for 10, but another order can reverse its sign. r²SCAN has no unique form for spins that can tilt. On 60 random magnets with small cells, in the DFT code but with smearing, older PAW data and coarser k-meshes, the spin–orbit part in its multicollinear form, which we trust less, differed from the projected form's by a median of 21%, and had the other sign for 6. In the projected form, second variation came within 10% of self-consistent runs for 56 of the 58 of those that had both."}, "notes": ["The anisotropy field is 2K/M, the magnetic hardness is √(K/μ₀M²), and the bound on the energy product is for a coercivity as large as that field.", "With so heavy an element, second variation can be a third off a self-consistent result.", "The anisotropy is for 0 K, and includes the dipolar energy. We haven't tested the orbital moments against measurements.", "An element's sites are numbered as they come in the structure.", "The remaining notes are on the crystal's structure and ground state.", "r²SCAN can give a metal moments that are too large, or that the real one lacks, and can choose the wrong order."], "caution": "The crystal's structure or ground state is in some doubt; see the notes after the results.", "structure": {"cell": {"a": 2.585, "c": 10.311}, "sites": [["Ni", "1a", 0, 0, 0], ["Ni", "2g", 0, 0, 0.3171], ["Ni", "2h", 0.5, 0.5, 0.1587], ["Pt", "1d", 0.5, 0.5, 0.5]], "relaxed_in": "r²SCAN", "starting_structure": "a calculated one from the Alexandria database"}, "values": {"anisotropy_constant_MJ_per_m3": 1.4, "anisotropy_energy_meV_per_magnetic_atom": 0.12, "easy_axis": "c", "direction_is_clear_of_the_k_point_error": true, "anisotropy_field_T": 5.0, "magnetic_hardness_parameter": 1.89, "bound_on_the_energy_product_kJ_per_m3": 98, "spin_magnetisation_T": 0.7, "orbital_moments_μB": {"spins along c": {"Ni1": 0.06, "Ni2": 0.042, "Ni3": 0.063, "Pt": 0.067}, "spins along a": {"Ni1": 0.05, "Ni2": 0.03, "Ni3": 0.059, "Pt": 0.098}}}, "ground_state": {"method": "r²SCAN", "program": "dft", "energy_above_hull_meV_per_atom": 62, "magnetic_order": "ferromagnetic"}, "notes_on_the_results": {"notes": ["Spin–orbit coupling is added to the collinear state by second variation. In r²SCAN the spin moments within atomic spheres are Ni1 0.80, Ni2 0.85, Ni3 0.86, Pt 0.29 μB.", "The easy axis is c. Spins at right angles to it, along a, cost 0.121 meV per magnetic atom more, so K = 1.40 MJ/m³, to within about 0.06 from the k-points and how they are summed.", "In meV per magnetic atom, the energy along a less that along c is made of +0.128 from spin–orbit coupling in second variation with smearing, −0.006 from removing the smearing and −0.001 from the dipolar fields between the atoms (without a sample's shape). Half the change in each element's spin–orbit energy is Ni +0.032, Pt +0.175. That splits what two elements cause together equally between them, and would add up to the first part if second order were exact. Here the shares add up to +0.207, which is far from it, so they are at best a rough guide to which element causes the anisotropy.", "Orbital moments are means over a site's atoms, projected on orthogonalised (Löwdin) atomic orbitals, in second variation, and positive where parallel to the atom's spin.", "The dipolar part is summed over the spin density of the run without spin–orbit coupling. It leaves out each atom's field on itself, taking an atom to be all the points that lie nearest to it.", "In its projected form, r²SCAN sees the spin density only along the direction that is being tested, so a tilt of the spins away from that direction has no exchange field.", "By the DFT code's own check, second variation's spin–orbit part may be off even in sign, through terms of higher order in the coupling or too coarse a k-mesh.", "The finest k-mesh has 17,496 points. The directions' energies are summed on it by tetrahedra, which have no smearing but converge more slowly with the k-mesh. The density, the spin and orbital moments and the elements' shares have a Gaussian smearing of 0.1 eV. The PAW data and the cutoff, of 627 eV, are the defaults of the DFT code.", "The remaining notes are on the crystal's structure and ground state.", "Another structure of this formula, one from Alexandria in space group Cmmm, lies 55 meV per atom below the crystal."]}, "run_times": {"this_property": ["r²SCAN single point (6 atoms, 648 k-points, spin-polarised): 14 s on 4 vCPUs (Intel Xeon).", "NumPy and SciPy, dipolar sum over the spin density: 2 s on 4 vCPUs (Intel Xeon).", "r²SCAN single point with force-theorem magnetic anisotropy, continued from the converged state, 2 runs (6 atoms, 648 k-points, spin-polarised): 1.8 min (5,184-point k-mesh for the non-self-consistent bands) and 3.7 min (17,496-point k-mesh for the non-self-consistent bands) on 4 vCPUs (Intel Xeon).", "Together these used 23 vCPU-minutes."]}}